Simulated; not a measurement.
{"formula": "TiIr2Cu", "space_group": "P4/mmm", "property": "orbital make-up of the electronic states", "method": {"name": "r²SCAN, with Löwdin's projections of the states", "program": "our DFT code", "known_error": "In our tests on 61 crystals, our DFT code and VASP agreed within 0.05 eV on a centre and 1 point on a share nine times in ten, but another choice of orbitals often changes a share by 10 to 60% of itself, and typically moves a centre by 0.1 eV, or by 0.3 for an early metal's d and 0.7 for a metal's p."}, "notes": ["Our DFT code projects the states on free atoms' orbitals, made orthogonal by Löwdin's method, and our own script averages over energy, so counts and shares are approximate.", "A shell's centre is the mean energy of the middle 80% of its filled states, over all its element's atoms, and its marks are the means around their 10% and 90% points. Its count includes its share of the bonds, so a formally empty shell has one too.", "Energies are from the Fermi level, and states are counted down to −12 eV, or −17 for Ti 3d. A shell may have gaps between its marks, so its centre is a mean and needn't be a level. Weight in a distant band can pull a mark far out, and the centre too.", "Densities of states are of both spins, and are converged to about 5%, except beside narrow peaks and in dips. Those at the Fermi level are averaged over about 0.1 eV, so beside a steep edge they take in its tail.", "The rest of the states lies in shells that aren't named, such as most elements' outer s, or in no orbital, as between the atoms. Most metals' empty p shells aren't projected on, so their neighbours' counts and shares take in part of that weight.", "These states are calculated without spin–orbit coupling, which would split Ir 5d."], "caution": "The crystal's structure or ground state is in some doubt; see the notes after the results.", "values": {"filled_shells": {"Ti 3d": {"electrons_per_atom": 2.8, "centre_eV": -2.91, "lower_mark_eV": -5.6, "upper_mark_eV": -0.7}, "Ir 5d": {"electrons_per_atom": 8.0, "centre_eV": -3.13, "lower_mark_eV": -5.4, "upper_mark_eV": -0.7}, "Cu 3d": {"electrons_per_atom": 9.6, "centre_eV": -3.25, "lower_mark_eV": -4.9, "upper_mark_eV": -1.7}}, "states_at_the_fermi_level_per_eV_per_atom": 0.76, "mean_states_per_eV_per_atom_in_ranges_from_the_fermi_level": {"−1.5 to 0 eV": 0.87, "−0.3 to 0 eV": 0.83, "0 to 0.3 eV": 0.54, "0 to 1.5 eV": 0.53}, "shares_at_the_fermi_level_percent": {"Ir 5d": 69, "Cu 3d": 14, "Ti 3d": 9, "the rest": 7}, "states_at_the_fermi_level_per_eV_per_atom_of_its_element": {"Ti 3d": 0.27, "Ir 5d": 1.06, "Cu 3d": 0.44}}, "structure": {"cell": {"a": 3.913, "c": 3.578}, "sites": [["Ti", "1a", 0, 0, 0], ["Ir", "2e", 0, 0.5, 0.5], ["Cu", "1c", 0.5, 0.5, 0]], "relaxed_in": "r²SCAN", "starting_structure": "a calculated one from the Alexandria database"}, "ground_state": {"method": "r²SCAN", "program": "our DFT code", "energy_above_hull_meV_per_atom": 76, "magnetic_order": "ferromagnetic", "kind_of_order_is_decided_in_this_method": false}, "notes_on_the_results": {"notes": ["Within 1.5 eV of the Fermi level the density of states, per eV and atom and averaged over about 0.1 eV, is highest (1.13) at +1.35 eV. Within 1.5 eV of the Fermi level it is lowest (0.17) at +0.60 eV.", "The remaining notes are on the crystal's structure and ground state.", "The magnetic order is undecided, since the lowest states are too close to rank with confidence. DFT often gives a metal weak moments that the real one lacks, so this one's may not be real."]}, "run_times": {"this_property": ["Our DFT code, r²SCAN single point with density of states (8 atoms, 490 k-points, 2,592-point k-mesh for the density of states, spin-polarised): 27 s on 16 vCPUs (AMD EPYC)."]}}